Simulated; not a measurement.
{"formula": "Tl5Se2I", "space_group": "I4/mcm", "property": "surface energy and band edges", "of": {"face": "(0 0 1)", "termination": "half a plane of I, with 2 Tl at 1.49 Å beneath it as cut"}, "method": {"name": "r²SCAN+rVV10 on a slab, with HSE06 for the band edges that are marked so", "program": "dft", "known_error": "In our tests on ten faces, ionisation energies were on average 0.4 eV off in HSE06 and 0.8 in r²SCAN, and up to 1.1 and 1.7 too low (MgO), and seven faces' affinities 0.3 and 0.4 eV off on average, and up to 0.9 and 1.2; the surface energy is untested."}, "notes": ["The cut leaves half of one plane on each side, and a face that ends in a whole plane can have very different values.", "The cut breaks 13.3 Tl–I (3.38 to 3.65 Å) bonds per nm², for the two new faces together.", "The slab is bare and stoichiometric. A learned potential (PET-OMat) chose its cut and starting positions, from which r²SCAN+rVV10 relaxed it, with its middle held. A reconstruction may have been missed.", "The remaining notes are on the crystal's structure and ground state.", "Without spin–orbit coupling, a narrow gap in r²SCAN+rVV10 of a compound of Sb, Te, Hg or Tl can be too wide as well as too narrow.", "With spin–orbit coupling a gap in r²SCAN+rVV10 is usually too narrow, so it needn't be nearer the real one than the gap without."], "structure": {"cell": {"a": 8.671, "c": 13.521}, "sites": [["Tl", "4c", 0, 0, 0], ["Tl", "16l", 0.1436, 0.6436, 0.1399], ["Se", "8h", 0.3385, 0.8385, 0], ["I", "4a", 0, 0, 0.25]], "relaxed_in": "r²SCAN+rVV10", "starting_structure": "a calculated one from the Materials Project", "slab": {"atoms": 48, "thickness_A": 20.3, "surface_cell": {"a": 8.67, "b": 8.67, "gamma": 90.0}}}, "values": {"surface_energy_J_per_m2": 0.27, "ionisation_energy_eV": 4.59, "electron_affinity_eV": 3.68, "ionisation_energy_hse06_eV": 4.63, "electron_affinity_hse06_eV": 3.6, "gap_at_face_eV": 0.91, "tensile_surface_stress_averaged_over_directions_N_per_m": 0.2, "outer_atoms_move_out_from_slab_middle_A": {"I": -0.08}}, "ground_state": {"method": "r²SCAN+rVV10", "program": "dft", "energy_above_hull_meV_per_atom": 0, "magnetic_order": "none"}, "notes_on_the_results": {"notes": ["The values leave out spin–orbit coupling, which takes the crystal's gap from 0.91 to 0.73 eV, and can move both band edges."]}, "run_times": {"this_property": ["The learned potential PET-OMat, first guess at the structure, which DFT may not use (16 atoms): 11 s on 4 vCPUs (AMD EPYC).", "The learned potential PET-OMat, screening and relaxations of candidate slabs, 3 runs (at most 128 atoms): from 91 s (1 face) to 8.2 min (12 faces) on 16 vCPUs, summing to 12 min.", "r²SCAN+rVV10 relaxation in a fixed cell, 8 runs (cell with vacuum): from 31 s (32 atoms, 9 k-points, 5 steps) to 4.8 min (96 atoms, 6 k-points, 5 steps) on 16 vCPUs, summing to 19 min.", "r²SCAN+rVV10 single point, 12 runs: from 26 s (48 atoms, 16 k-points, cell with vacuum) to 3.5 min (96 atoms, 8 k-points, cell with vacuum) on 16 vCPUs, summing to 15 min.", "r²SCAN+rVV10 single point, 3 runs: from 51 s (16 atoms, 80 k-points) to 1.7 min (16 atoms, 96 k-points) on 4 vCPUs (Intel Xeon), summing to 3.5 min.", "r²SCAN+rVV10 single point with band energies, 4 runs (cell with vacuum): from 3.0 min (48 atoms, 16 k-points, bands at 11 k-points) to 15 min (96 atoms, 8 k-points, bands at 14 k-points) on 16 vCPUs (Intel Xeon), summing to 29 min.", "r²SCAN+rVV10 single point with band energies, 2 runs (16 atoms, bands at 1 k-point): 19 s (3×3×3 k-mesh) and 30 s (75 k-points) on 4 vCPUs (Intel Xeon).", "HSE06 single point with band energies (16 atoms, 3×3×3 k-mesh, bands at 2 k-points): 41 s on 16 vCPUs (AMD EPYC).", "HSE06 single point, 4 runs (4 k-points, cell with vacuum): from 98 s (32 atoms) to 14 min (64 atoms) on 16 vCPUs (Intel Xeon), summing to 32 min.", "Together these used 29 vCPU-hours.", "These runs were for 4 cuts of its faces together."]}}